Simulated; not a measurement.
{"formula": "NbMnFe4", "space_group": "F-43m", "property": "optical response and colour of a metal", "method": {"name": "r²SCAN", "program": "dft", "known_error": "In our tests on 21 metals, its reflectance near 633 nm missed the measured one by 4 percentage points in the median, but by 19 to 28 in copper, TiN and AuAl₂, and in an earlier test by 38 in VN."}, "notes": ["The spectrum is that of independent particles, without local fields or spin–orbit coupling. The free electrons' damping isn't calculated, but taken as 0.1 eV. The transitions between bands are smeared by 0.1 eV, and their lifetimes, which would smooth peaks and dips, are left out.", "A reflectance is a flat surface's at normal incidence, and the colour is that of its mirror reflection in daylight. They and ε are means over polarisations. The film is free-standing and has that mean ε, and the sunlight is AM1.5G. The sphere is far smaller than the wavelength, and a value for a range is a mean over photon energy. The dip is the lowest clear local minimum from 390 to 750 nm, and its place is only rough.", "These are the figures of the magnetic order that is given, and can change much with that order. The plasma energy and colour can be far off if the moments are false.", "The lowest plasmon is taken as the first energy at which ε₁ rises through zero with an ε₂ under 2, or under 5 if that zero is sharp. The strongest peak of energy loss can lie far higher. Over 8 eV ε₁ often grazes zero, so the plasmon can be many eV wide, and another zero could have counted. Its energy hasn't been tested against measurement.", "The remaining notes are on the crystal's structure and ground state.", "r²SCAN can give a metal moments that are too large, or that the real one lacks, and can choose the wrong order."], "structure": {"cell": {"a": 6.809}, "sites": [["Nb", "4a", 0, 0, 0], ["Mn", "4c", 0.25, 0.25, 0.25], ["Fe", "16e", 0.6243, 0.6243, 0.6243]], "relaxed_in": "r²SCAN", "starting_structure": "a calculated one from the Alexandria database"}, "values": {"unscreened_plasma_energy_of_free_electrons_eV": 3.03, "lowest_plasmon_eV": 9.56, "interband_onset_eV": null, "reflectance_percent": {"450 nm": 53, "550 nm": 61, "633 nm": 62, "650 nm": 62}, "permittivity_at_633_nm": {"ε1": -0.73, "ε2": 34}, "dip_in_reflectance": {"wavelength_nm": 420, "reflectance_percent": 49}, "interband_ε2": {"0.5 eV": 30, "0.75 eV": 49, "1 eV": 56, "1.25 eV": 44, "1.5 eV": 35, "2 eV": 34, "3 eV": 17, "5 eV": 9.6}, "plasmonic_quality_−ε1/ε2_at_633_nm": 0.02, "colour_CIELAB": {"L*": 82, "a*": 1, "b*": 7, "C*": 8}, "sunlight_absorbed_by_an_opaque_piece_percent": 40, "daylight_through_a_10_nm_film_percent": 17, "absorption_of_a_small_sphere_in_water_um2_per_um3": {"400 to 700 nm": 12, "700 to 1350 nm": 3.4}, "mean_interband_ε2_from_800_to_2500_nm": 45}, "ground_state": {"method": "r²SCAN", "program": "dft", "energy_above_hull_meV_per_atom": 0, "magnetic_order": "ferrimagnetic"}, "notes_on_the_results": {"notes": ["The mean ε₁ first rises through zero at 0.38 eV, but with an ε₂ of 41 that is too damped to count as a plasmon. The lowest zero that is sharp, or has little loss, is the plasmon at 9.56 eV.", "Up to 8 eV, the mean ε₂ of the transitions between bands has a local peak of 61 at 0.9 eV. It is already over 1 at 0.3 eV, the lowest energy that is looked at, so no onset is given. A clear window, in which it stays under 1 just above the plasmon, is looked for only where the plasmon lies under 5 eV.", "The absorption of a small sphere of it in water has no strong, clear peak between 0.5 and 5 eV, but rises to 49 μm² per μm³ by 5 eV. The sphere's plasmon needs ε₁ near −3.5 and a small ε₂."]}, "run_times": {"this_property": ["r²SCAN single point with independent-particle optics (6 atoms, 10×10×10 k-mesh, 56 empty bands, k·p interpolation between the k-points, spin-polarised): 6.0 min on 4 vCPUs (AMD EPYC)."]}}